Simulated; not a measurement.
{"formula": "MgAl2TiO6", "space_group": "R3", "property": "point defect", "of": {"defect": "Si on Al's site", "site": ["Al", "3a", 0, 0, 0.2132]}, "method": {"name": "r²SCAN supercell at one k-point, searched from several starting structures in PBEsol, corrected for its size, and set against HSE06's band edges", "program": "VASP 6.6.1, with our DFT code for the band edges and the permittivity, and pydefect 0.10.1 for the correction"}, "notes": ["Charges from +1 to −1 were calculated, in a supercell of 80 atoms whose images lie 9.8 Å apart. There, at one mean-value k-point, away from Γ, VASP relaxed eleven defect structures with PBEsol, and then, with r²SCAN, the best at each charge that the defect held. A relaxation stops, often at its first step in the second functional, once it is predicted to gain under 4 meV more in the first or 8 meV in the second, and that gain is counted. One that runs out of steps may have up to 50 meV left. The size correction (after Kumagai and Oba) uses a static permittivity of 13.8 to 15.0 by axis. Of two sites it is on the one that is lowest at a charge of +1, by 0.20 eV in PBEsol. Its other charges were started only there, and on another site its levels may differ.", "Only the nearest neighbours are listed, so longer bonds may be left out. In such a compound of Ti, HSE06's gap may be too wide as well as too narrow, and the levels' depths err with it. The edges' error also passes into the formation energies of charged states, and of those with a shallow or localised carrier.", "The remaining notes are on the crystal's structure and ground state.", "In a wide-gap oxide of Ti, V, Nb, Ta, Mo or W, the gap in r²SCAN is typically 0 to 15% below the measured edge of absorption, by our tests."], "caution": "Some of these results are doubtful; see the notes after them.", "structure": {"cell": {"a": 4.918, "c": 13.263}, "sites": [["Mg", "3a", 0, 0, 0], ["Al", "3a", 0, 0, 0.2132], ["Al", "3a", 0, 0, 0.7088], ["Ti", "3a", 0, 0, 0.5036], ["O", "9b", 0.03, 0.3474, 0.7814], ["O", "9b", 0.0552, 0.7004, 0.2782]], "relaxed_in": "r²SCAN", "starting_structure": "a calculated one from the Alexandria database"}, "values": {"host_band_gap_eV": 5.24, "stable_charges": [1, 0], "transition_levels": [{"charges": "+1/0", "above_valence_band_eV": 4.39, "below_conduction_band_eV": 0.85}], "formation_energy_with_fermi_level_at_valence_band_top_eV": {"+1": -2.95, "0": 1.44}, "formation_energy_with_fermi_level_in_mid_gap_eV": -0.33, "growth_for_these_energies": {"favours_the_defect": "most", "chemical_potentials_from_elements_at_0_K_eV": {"Si": -1.51, "Al": -2.57}, "in_equilibrium_with": ["the phases into which the crystal would decompose, in its place", "solid Al₂O₃ from the Materials Project", "solid MgAl₂O₄ from the Materials Project", "solid MgTi₂O₅ from the Materials Project", "solid Al₂SiO₅ from the Materials Project", "solid Mg₁₁Ti₂₅O₆₀ from the Materials Project"]}, "unpaired_electrons": {"+1": 0, "0": 1}, "capture_of_a_carrier": {"charge_before": 0, "captures": "hole", "zero_phonon_line_eV": 4.39, "relaxation_energy_eV": 0.45, "mean_phonon_energy_meV": 84, "huang_rhys_factor": 5.4, "classical_barrier_to_nonradiative_capture_eV": 8.59, "emission_peak_if_radiative_eV": 3.94, "emission_width_at_300_K_eV": 0.48}}, "ground_state": {"method": "r²SCAN", "program": "our DFT code", "energy_above_hull_meV_per_atom": 46, "magnetic_order": "none"}, "notes_on_the_results": {"notes": ["Aligned by the mean electrostatic potential, HSE06's valence-band top lies 0.80 eV below r²SCAN's, and its conduction-band bottom 0.55 eV above r²SCAN's, whose gap is 3.89 eV with the supercell's settings. Unless it is said below, a deep level stays put while those edges move, so its depth changes by that edge's shift.", "At a charge of +1, it has 6 O at 1.75 to 1.90 Å, where Al had 6 O at 1.84 to 2.01 Å. At a charge of 0, with one unpaired electron and 74% of the atoms' spin on three Ti, it has 6 O at 1.75 to 1.90 Å, where Al had 6 O at 1.84 to 2.01 Å.", "These energies put the crystal 46 meV per atom above its competing phases of other formulas, so it is taken as level with them, which narrows the chemical potentials' range or fixes them.", "At a charge of 0 the defect can capture a hole from the valence-band top, which frees 4.39 eV. The atoms then move, by 0.5 amu^½ Å in mass-weighted distance, and give 0.45 eV to phonons, so the emission peaks at 3.94 eV. Of that relaxation, 0.34 eV is the correction for the cell's size, mostly for the ions' polarisation beyond it. The motion and its forces are only those within the cell. By the forces that set off that motion, the phonons' mean energy is 84 meV, and so the Huang–Rhys factor is 5.4. That makes the band 0.46 eV wide at half its height in the cold, and 0.48 eV at 300 K. The two states' parabolas cross 8.6 eV up, which is the classical barrier to capture without light. Any error in HSE06's gap passes into these energies. Stiff modes rule the phonons' mean energy, so the Huang–Rhys factor is a lower bound. The hole is taken from its band's edge, though by this method it first traps itself in this crystal, by 0.71 eV, which would lower the zero-phonon line by as much. In our tests in GaN, this method's emission peaks were 0.15 to 0.9 eV too low.", "At a charge of −1 the extra electrons spread widely from each of the search's usual starting structures that settled in PBEsol, whose conduction band lies too low. So four distorted starting structures were relaxed again at a k-point where that band lies 0.06 eV higher. None gave a settled structure with those electrons localised in the gap. A DX centre isn't ruled out.", "O₂ is taken as no richer than at 1000 K and 1 bar, and all else is at 0 K. With the Fermi level less than 2.95 eV above the valence-band top its energy is below zero, so it would form until it had pushed the Fermi level back."], "on_the_method": {"known_error": "Twenty donors' levels were 0.15 eV from measured ones on average, but the seven deeper than 0.1 eV were 0.4 off and the worst 1.4; formation energies were 0.5 eV off for Schottky and Frenkel pairs, nearly all in halides, and a like calculation of neutral oxygen vacancies was 0.8 eV off."}}, "run_times": {"this_property": ["Our DFT code, r²SCAN single point (10 atoms, 100 k-points): 6 s on 4 vCPUs (Intel Xeon).", "Our DFT code, HSE06 single point with band energies (10 atoms, 4×4×4 k-mesh, bands at 2 k-points): 18 s on 16 vCPUs (Intel Xeon).", "Our DFT code, r²SCAN single point with band energies (10 atoms, 6×6×6 k-mesh, bands at 4 k-points): 11 s on 4 vCPUs (Intel Xeon).", "Our DFT code, r²SCAN DFPT Γ-point phonons, permittivity and Born charges with their ground state (10 atoms, 100 k-points, further k-points of its own for the field's response): 15 s on 16 vCPUs (Intel Xeon).", "pydefect, finite-size charge corrections, 12 runs: 2 to 3 s each on 4 vCPUs (AMD EPYC), summing to 26 s.", "Its runs, timed or not, include those on the perfect crystal, and any on an element, but not those behind its hull of competing phases."]}}